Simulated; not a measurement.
{"material": "amorphous Zr₈₃Hf₁₀Al₇ oxide", "family": "amorphous high-κ oxides", "design": {"base": "Zr", "second": "Hf", "second_percent": 10, "third": "Al", "third_percent": 7, "fourth": null, "fourth_percent": 0, "nitrogen": 0}, "nominal_atomic_percent": {"Al": 2.36, "Hf": 3.37, "O": 66.27, "Zr": 27.99}, "method": "One cell of this glass, which learned potentials quenched from the melt and DFT then relaxed. One cell's values scatter about the glass's. Springs kept the hot anions from pairing. So fast a quench leaves more disorder than a real glass has, and the composition may really crystallise or unmix. VASP then calculated the cells in r²SCAN+rVV10 at one k-point, without spin. A learned potential proposes how the ions follow a strain or a field, and directions in which it slides are pinned. That can leave one cell's modulus a fifth too high. The moduli are Voigt's averages, an upper bound. Neighbours are counted within 1.32 times the cation's usual distance to its three nearest anions, and their means are over the cations. The mean bond length averages each kind of bond's median. The formation energy is from the elements' crystals and molecules, with no correction. The electrons' responses are plain r²SCAN's. The spectrum is of independent electrons on a finer mesh, with the empty bands raised by HSE06's shift. Tauc's line is fitted where α is 30,000 to 200,000 per cm, and no gap is given where it ends well below the cells' lowest transitions. The index is at 633 nm, from ε∞ in a finite field, with that spectrum's dispersion.", "check_against_measurements": {"summary": "Against measurements on dense films and bulk glasses of oxides and oxynitrides, this method's mean error, and its root-mean-square error in a change, were: density 1% low and 5% (45 cases); Young's modulus 18% low and 21% (29 cases); index 1% high and 3% (34 cases); dielectric constant κ 3% low and 37% (76 cases); Tauc gap 13% low and 23% (31 cases, and 1 with no value). Over amorphous materials of all sorts, they were 1% high and 2% for 50 bond lengths, and 1% high and 13% for 53 coordination numbers. No formation energy or thermal conductivity was compared.", "properties": {"density": {"bar": "met", "least_change_taken_as_resolved": "12%"}, "Young's modulus": {"bar": "missed, with an error in a change of 21% (23% among films), against a bar of 11% and 64% for predicting no change", "least_change_taken_as_resolved": "26%"}, "refractive index": {"bar": "missed, with an error in a change of 4.1% among films, against a bar of 3.5% and 19% for predicting no change", "least_change_taken_as_resolved": "7%"}, "dielectric constant κ": {"bar": "missed, with an error in a change of 37% (45% among films), against a bar of 15% and 90% for predicting no change", "least_change_taken_as_resolved": "57%"}, "Tauc gap": {"bar": "missed, with an error in a change of 23%, against a bar of 9% and 39% for predicting no change", "least_change_taken_as_resolved": "26%"}, "mean bond length": {"bar": "missed, with an error in a change of 2.7% among films, against a bar of 2% and 22% for predicting no change", "least_change_taken_as_resolved": "4%"}, "mean coordination number": {"bar": "missed, with an error in a change of 13% (15% among films), against a bar of 10% and 69% for predicting no change", "least_change_taken_as_resolved": "17%"}}}, "known_limit": "In the comparison with measurements, five of nine films with much La or Zr had a calculated κ of 1.6 to 1.8 times the measured one, though two of LaLuO₃ had a third too little. So a rise in κ that comes from adding either may not be real.", "atoms_in_the_cell": {"Al": 2, "Hf": 4, "O": 67, "Zr": 28}, "density_g_per_cm3": 5.596, "youngs_modulus_gpa": 96.11, "mean_coordination": 6.147, "mean_bond_length_angstrom": 2.107, "formation_energy_ev_per_atom": -3.622, "bulk_modulus_gpa": 106.082, "shear_modulus_gpa": 35.623, "failures": [], "structure_from_the_learned_potential": {"cubic_cell_side_angstrom": 10.916, "positions_angstrom": {"Al": [[8.31, 3.247, 8.865], [10.15, 0.695, 1.981]], "Hf": [[1.398, 7.235, 9.334], [2.57, 7.532, 5.648], [6.3, 8.297, 10.111], [2.564, 10.38, 3.094]], "O": [[1.364, 2.822, 8.275], [0.787, 5.029, 7.059], [10.349, 6.707, 8.951], [9.806, 2.286, 8.762], [2.114, 10.711, 7.561], [6.961, 3.513, 7.726], [9.155, 4.624, 7.831], [7.982, 7.804, 0.129], [6.401, 5.608, 10.777], [8.812, 2.702, 5.961], [6.74, 8.732, 5.895], [3.031, 1.278, 2.118], [4.531, 4.453, 8.034], [0.01, 0.992, 6.577], [8.095, 2.927, 2.187], [7.369, 7.093, 8.648], [7.561, 6.06, 3.77], [0.361, 4.385, 2.625], [10.425, 2.128, 1.019], [5.349, 7.951, 0.947], [5.89, 9.397, 8.363], [2.002, 0.77, 10.473], [5.996, 4.662, 2.179], [6.008, 5.756, 6.028], [4.08, 3.473, 3.862], [4.86, 7.143, 9.044], [2.277, 5.939, 2.919], [3.614, 2.374, 6.956], [4.037, 8.401, 6.789], [1.41, 3.114, 5.535], [3.034, 5.564, 5.611], [10.036, 4.767, 5.293], [10.177, 9.204, 6.717], [8.571, 10.486, 8.491], [2.367, 3.286, 0.163], [9.925, 1.164, 3.654], [7.286, 1.975, 9.854], [10.465, 0.303, 10.215], [5.911, 0.921, 6.97], [6.778, 3.531, 4.674], [2.676, 9.166, 1.411], [4.38, 0.82, 9.342], [7.184, 8.525, 2.8], [3.564, 0.635, 4.689], [0.683, 6.882, 5.029], [8.744, 5.809, 1.277], [8.323, 0.142, 5.422], [6.637, 10.209, 10.856], [5.046, 6.797, 3.308], [8.538, 6.714, 6.214], [6.589, 0.806, 3.551], [1.187, 6.963, 0.407], [1.301, 10.629, 4.698], [0.351, 9.053, 9.458], [2.889, 8.497, 3.919], [9.657, 8.778, 4.018], [5.48, 1.861, 1.367], [8.389, 4.086, 10.447], [8.561, 0.081, 1.469], [0.053, 4.372, 10.822], [0.617, 10.526, 1.975], [3.626, 5.815, 0.758], [2.833, 8.891, 9.705], [4.67, 10.305, 2.632], [4.982, 3.317, 10.245], [1.44, 7.63, 7.321], [2.479, 5.504, 9.154]], "Zr": [[8.099, 1.946, 4.206], [7.907, 4.651, 6.074], [5.279, 2.429, 8.172], [8.656, 6.176, 10.011], [6.625, 3.495, 0.689], [9.661, 4.023, 1.49], [4.477, 5.374, 9.889], [1.079, 4.971, 4.468], [8.029, 7.835, 4.547], [10.471, 6.609, 6.807], [6.515, 10.215, 2.037], [8.342, 0.392, 10.361], [7.202, 10.437, 6.962], [4.684, 1.653, 3.357], [2.133, 1.176, 6.041], [10.575, 3.186, 6.913], [3.718, 1.788, 0.207], [5.333, 4.963, 4.146], [10.687, 10.496, 8.139], [3.789, 9.934, 8.375], [1.694, 5.124, 1.047], [3.553, 7.434, 2.138], [10.238, 10.382, 4.971], [6.856, 6.615, 1.834], [0.578, 2.389, 10.161], [2.655, 4.225, 7.346], [1.291, 9.916, 0.117], [5.855, 7.378, 7.208]]}}, "structure_relaxed_by_dft": {"cubic_cell_side_angstrom": 10.925, "positions_angstrom": {"Al": [[8.3, 3.245, 8.87], [10.145, 0.696, 1.98]], "Hf": [[1.4, 7.233, 9.327], [2.584, 7.545, 5.643], [6.308, 8.299, 10.117], [2.548, 10.395, 3.103]], "O": [[1.36, 2.836, 8.292], [0.788, 5.054, 7.079], [10.367, 6.715, 8.948], [9.804, 2.301, 8.78], [2.109, 10.714, 7.569], [6.972, 3.481, 7.701], [9.14, 4.631, 7.863], [7.987, 7.79, 0.121], [6.403, 5.612, 10.786], [8.859, 2.733, 5.932], [6.744, 8.737, 5.912], [3.036, 1.282, 2.134], [4.553, 4.456, 8.043], [0.007, 0.996, 6.596], [8.102, 2.929, 2.197], [7.372, 7.09, 8.648], [7.577, 6.065, 3.764], [0.348, 4.381, 2.64], [10.409, 2.122, 1.002], [5.353, 7.972, 0.944], [5.9, 9.391, 8.365], [1.995, 0.772, 10.504], [5.999, 4.659, 2.18], [6.022, 5.763, 6.021], [4.088, 3.46, 3.879], [4.863, 7.145, 9.057], [2.29, 5.93, 2.931], [3.597, 2.372, 6.988], [4.048, 8.403, 6.792], [1.406, 3.128, 5.548], [3.051, 5.579, 5.626], [10.049, 4.816, 5.322], [10.199, 9.185, 6.721], [8.583, 10.497, 8.486], [2.364, 3.286, 0.19], [9.923, 1.154, 3.651], [7.268, 1.975, 9.835], [10.482, 0.296, 10.195], [5.88, 0.906, 6.985], [6.793, 3.542, 4.666], [2.681, 9.193, 1.413], [4.378, 0.811, 9.364], [7.189, 8.539, 2.787], [3.55, 0.638, 4.701], [0.71, 6.901, 5.031], [8.747, 5.803, 1.273], [8.328, 0.162, 5.449], [6.666, 10.212, 10.843], [5.055, 6.8, 3.297], [8.547, 6.736, 6.214], [6.598, 0.792, 3.559], [1.236, 6.987, 0.409], [1.292, 10.633, 4.713], [0.358, 9.047, 9.467], [2.909, 8.51, 3.913], [9.658, 8.792, 4.028], [5.499, 1.83, 1.371], [8.38, 4.079, 10.453], [8.569, 0.078, 1.451], [0.059, 4.385, 10.835], [0.615, 10.553, 1.98], [3.637, 5.818, 0.768], [2.838, 8.901, 9.704], [4.666, 10.318, 2.632], [4.973, 3.314, 10.275], [1.466, 7.654, 7.327], [2.487, 5.498, 9.158]], "Zr": [[8.099, 1.953, 4.207], [7.931, 4.666, 6.07], [5.284, 2.428, 8.193], [8.659, 6.164, 9.997], [6.626, 3.485, 0.702], [9.673, 4.028, 1.485], [4.48, 5.37, 9.906], [1.081, 4.978, 4.47], [8.016, 7.851, 4.54], [10.487, 6.654, 6.795], [6.507, 10.231, 2.014], [8.36, 0.404, 10.352], [7.194, 10.444, 6.973], [4.693, 1.635, 3.38], [2.119, 1.19, 6.055], [10.583, 3.215, 6.946], [3.72, 1.776, 0.222], [5.329, 4.968, 4.153], [10.712, 10.486, 8.141], [3.793, 9.942, 8.376], [1.701, 5.132, 1.06], [3.563, 7.457, 2.125], [10.237, 10.397, 4.977], [6.87, 6.617, 1.828], [0.588, 2.393, 10.17], [2.662, 4.243, 7.353], [1.287, 9.914, 0.122], [5.855, 7.373, 7.22]]}}, "run_times": ["melt and quench on the learned potential PET-MAD-S 1.6 (with VASP's single points, to correct its pressure), 6 runs (98 to 101 atoms): 5,197 to 9,145 s each on 4 vCPUs (AMD EPYC).", "r²SCAN+rVV10 relaxation in VASP, 6 runs (98 to 101 atoms): 273 to 505 s each on 16 vCPUs (AMD EPYC, Intel Xeon).", "r²SCAN response to a field in VASP, 4 runs (98 to 101 atoms): 923 to 2,390 s each on 16 vCPUs (AMD EPYC, Intel Xeon).", "r²SCAN+rVV10 force constants in VASP, 4 runs (98 to 101 atoms): 450 to 669 s each on 16 vCPUs (AMD EPYC).", "r²SCAN+rVV10 elastic constants in VASP, 6 runs (98 to 101 atoms): 580 to 1,474 s each on 16 vCPUs (AMD EPYC, Intel Xeon).", "HSE06 levels in VASP, 4 runs (98 to 101 atoms): 183 to 241 s each on 16 vCPUs (AMD EPYC, Intel Xeon).", "r²SCAN optical spectrum in VASP, 4 runs (98 to 101 atoms): 668 to 1,100 s each on 16 vCPUs (AMD EPYC)."]}